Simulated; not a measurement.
{"formula": "AgZnAlF6", "space_group": "P-31c", "property": "point defect", "of": {"defect": "Li on Zn's site"}, "method": {"name": "r²SCAN supercell at one k-point, searched from several starting structures in PBEsol, corrected for its size, and set against HSE06's band edges", "program": "VASP 6.6.1, with our DFT code for the band edges and the permittivity, and pydefect 0.10.1 for the correction", "known_error": "Twenty-four acceptors' levels were 0.26 eV from measured ones on average, and mostly too deep; formation energies were 0.5 eV off for Schottky and Frenkel pairs, nearly all in halides, and a like calculation of neutral oxygen vacancies was 0.8 eV off."}, "notes": ["Charges from +1 to −1 were calculated, in a supercell of 72 atoms whose images lie 10.2 Å apart. There, at one mean-value k-point, away from Γ, VASP relaxed eight defect structures with PBEsol, and then, with r²SCAN, the best at each charge that the defect held. A relaxation stops, often at its first step in the second functional, once it is predicted to gain under 4 meV more in the first or 8 meV in the second, and that gain is counted. One that runs out of steps may have up to 50 meV left. The size correction (after Kumagai and Oba) uses a static permittivity of 5.9 to 6.0 by axis.", "Only the nearest neighbours are listed, so longer bonds may be left out.", "The remaining notes are on the crystal's structure and ground state.", "r²SCAN puts Cu's and Ag's filled d levels too high, so such a compound's gap is typically 1 to 2 eV too narrow, and can close."], "caution": "Some of these results are doubtful; see the notes after them.", "structure": {"cell": {"a": 5.159, "c": 10.248}, "sites": [["Ag", "2b", 0, 0, 0], ["Zn", "2c", "1/3", "2/3", 0.25], ["Al", "2d", "2/3", "1/3", 0.25], ["F", "12i", 0.0313, 0.3894, 0.6501]], "relaxed_in": "r²SCAN", "starting_structure": "a calculated one from the Alexandria database"}, "values": {"stable_charges": null, "transition_levels": null, "formation_energy_with_fermi_level_at_valence_band_top_eV": null, "formation_energy_with_fermi_level_in_mid_gap_eV": null}, "ground_state": {"method": "r²SCAN", "program": "our DFT code", "energy_above_hull_meV_per_atom": 32, "magnetic_order": "none"}, "notes_on_the_results": {"notes": ["The band edges are HSE06's, by our DFT code, 4.6 eV apart. Aligned by the mean electrostatic potential, HSE06's valence-band top lies 1.14 eV below r²SCAN's, and its conduction-band bottom 0.56 eV above r²SCAN's, whose gap is 2.94 eV with the supercell's settings. Unless it is said below, a deep level stays put while those edges move, so its depth changes by that edge's shift.", "The defect's levels aren't settled, since at a charge of +1 a run didn't finish or didn't settle.", "The study goes on without counting those runs of the defect, so none of the numbers below is settled. That leaves no calculated state at a charge of +1, though one there may be stable. It may lie far lower, so any formation energy below may be far too high, and any charge beyond those that were calculated is a guess. As the Fermi level rises through the gap, the defect's charge goes from 0 to −1. (0/−1) lies 2.19 eV above the valence-band top and 2.46 eV below the conduction-band bottom: its hole traps itself on a single Ag (one with 6 F neighbours). That comes from the closed shell's own orbital, counted from the band edge, which avoids the self-interaction that spreads such a carrier. This level moves with that edge, so HSE06's shift is no part of its depth.", "At a charge of −1, it has 6 F at 1.99 to 2.06 Å, where Zn had 6 F at 2.03 Å. At a charge of 0 the defect has the trapped hole. 84% of its orbital is on one Ag. The Ag's 6 bonds to F, of 2.36 to 2.56 Å, change by between −0.32 and +0.02 Å.", "Formation energy, not settled: −0.98 eV with the Fermi level in mid-gap (−0.84 eV at the valence-band top and −3.30 eV at the conduction-band bottom), under the conditions of growth that favour the defect most, with chemical potentials, counted from the elements at 0 K, of −4.96 eV for Li and −4.68 eV for Zn, in equilibrium with solid AlF₃ from the Materials Project, solid ZnF₂ from the Materials Project, solid Ag₂AlF₅ from Alexandria, solid AgF₂ from the Materials Project and solid LiZnAlF₆ (structure by analogy). Where the energy is below zero, the defect would form until it had moved the Fermi level. These energies put the crystal 32 meV per atom above its competing phases of other formulas, so it is taken as level with them, which narrows the chemical potentials' range or fixes them.", "At a charge of 0 the defect can capture an electron from the conduction-band bottom, which frees 2.46 eV. Its luminescence isn't settled, since its levels aren't, so these numbers are only for information. The atoms then move, by 5.2 amu^½ Å in mass-weighted distance, and give 1.62 eV to phonons, so the emission peaks at 0.84 eV. Of that relaxation, 0.45 eV is the correction for the cell's size, mostly for the ions' polarisation beyond it. The motion and its forces are only those within the cell. By the forces that set off that motion, the phonons' mean energy is 54 meV, and so the Huang–Rhys factor is 30. That makes the band 0.69 eV wide at half its height in the cold, and 0.79 eV at 300 K. The two states' parabolas cross 0.11 eV up, which is the classical barrier to capture without light. Any error in HSE06's gap passes into these energies.", "At a charge of +1 at least one starting structure didn't settle, or rearranged the whole cell, and is left out."]}, "run_times": {"this_property": ["Our DFT code, r²SCAN single point, 2 runs (18 atoms): 7 s (48 k-points) and 13 s (196 k-points) on 4 vCPUs (AMD EPYC).", "Our DFT code, HSE06 single point with band energies (18 atoms, 32 k-points, bands at 2 k-points): 34 s on 16 vCPUs (Intel Xeon).", "Our DFT code, r²SCAN single point with band energies (18 atoms, 108 k-points, bands at 4 k-points): 12 s on 4 vCPUs (AMD EPYC).", "Our DFT code, r²SCAN DFPT Γ-point phonons, permittivity and Born charges with their ground state (18 atoms, 48 k-points, further k-points of its own for the field's response): 45 s on 16 vCPUs (AMD EPYC).", "pydefect, finite-size charge corrections, 10 runs: 2 to 3 s each on 4 vCPUs (AMD EPYC), summing to 29 s.", "Its runs, timed or not, include those on the perfect crystal, and any on an element, but not those behind its hull of competing phases."]}}